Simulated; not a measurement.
{"formula": "Ba3Zn4Si2", "space_group": "C2/m", "property": "orbital make-up of the electronic states", "method": {"name": "r²SCAN, with Löwdin's projections of the states", "program": "our DFT code", "known_error": "In our tests on 61 crystals, our DFT code and VASP agreed within 0.05 eV on a centre and 1 point on a share nine times in ten, but another choice of orbitals often changes a share by 10 to 60% of itself, and typically moves a centre by 0.1 eV, or by 0.3 for an early metal's d and 0.7 for a metal's p."}, "notes": ["Our DFT code projects the states on free atoms' orbitals, made orthogonal by Löwdin's method, and our own script averages over energy, so counts and shares are approximate.", "A shell's centre is the mean energy of the middle 80% of its filled states, over all its element's atoms, and its marks are the means around their 10% and 90% points. Its count includes its share of the bonds, so a formally empty shell has one too.", "In our tests against measurement (in arXiv:1505.05245 and arXiv:2007.11150), r²SCAN put the d states of Zn and Cd 1.6 to 3.2 eV too high.", "Energies are from the Fermi level, and states are counted down to −17 eV. A shell may have gaps between its marks, so its centre is a mean and needn't be a level. Weight in a distant band can pull a mark far out, and the centre too.", "Densities of states are of both spins, and are converged to about 5%, except beside narrow peaks and in dips. Those at the Fermi level are averaged over about 0.1 eV, so beside a steep edge they take in its tail.", "The rest of the states lies in shells that aren't named, such as most elements' outer s, or in no orbital, as between the atoms. Most metals' empty p shells aren't projected on, so their neighbours' counts and shares take in part of that weight.", "The empty d shell of Ba is projected on for the shares, and not for the counts.", "The d shell of Ba is wide enough to take in part of the neighbours' states, so its weight at the Fermi level can be too high.", "These states are calculated without spin–orbit coupling, which would split Ba 5p."], "caution": "The crystal's structure or ground state is in some doubt; see the notes after the results.", "values": {"filled_shells": {"Ba 5p": {"electrons_per_atom": 6.0, "centre_eV": -13.8, "lower_mark_eV": -14.0, "upper_mark_eV": -13.6}, "Zn 3d": {"electrons_per_atom": 10.0, "centre_eV": -7.33, "lower_mark_eV": -7.6, "upper_mark_eV": -7.0}, "Si 3p": {"electrons_per_atom": 4.2, "centre_eV": -1.85, "lower_mark_eV": -5.0, "upper_mark_eV": -0.7}}, "states_at_the_fermi_level_per_eV_per_atom": 0.49, "mean_states_per_eV_per_atom_in_ranges_from_the_fermi_level": {"−1.5 to 0 eV": 0.6, "−0.3 to 0 eV": 0.45, "0 to 0.3 eV": 0.55, "0 to 1.5 eV": 0.54}, "shares_at_the_fermi_level_percent": {"Ba 5d": 52, "Si 3p": 15, "Zn 3d": 1, "the rest": 32}, "states_at_the_fermi_level_per_eV_per_atom_of_its_element": {"Ba 5d": 0.77, "Zn 3d": 0.008, "Si 3p": 0.34}}, "structure": {"cell": {"a": 12.464, "b": 4.342, "c": 9.163, "beta": 96}, "sites": [["Ba", "2a", 0, 0, 0], ["Ba", "4i", 0.3377, 0, 0.3395], ["Zn", "4i", 0.0595, 0, 0.3818], ["Zn", "4i", 0.2791, 0, 0.9341], ["Si", "4i", 0.3867, 0, 0.7201]], "relaxed_in": "r²SCAN", "starting_structure": "a guess, made by putting other elements into a known structure and scaling its cell"}, "ground_state": {"method": "r²SCAN", "program": "our DFT code", "energy_above_hull_meV_per_atom": 30, "magnetic_order": "ferromagnetic", "kind_of_order_is_decided_in_this_method": false}, "notes_on_the_results": {"notes": ["Within 1.5 eV of the Fermi level the density of states, per eV and atom and averaged over about 0.1 eV, is highest (0.99) at −1.05 eV. It stays above half of that from −1.78 to −0.68 eV, which reaches beyond those 1.5 eV. Within 1.5 eV of the Fermi level it is lowest (0.24) at the upper end of that range.", "The remaining notes are on the crystal's structure and ground state.", "The magnetic order is undecided, since the lowest states are too close to rank with confidence. DFT often gives a metal weak moments that the real one lacks, so this one's may not be real."]}, "run_times": {"this_property": ["Our DFT code, r²SCAN single point with density of states, 4 runs (9 atoms, 324 k-points, 2,048-point k-mesh for the density of states, spin-polarised): 2.9 to 3.3 min each on 16 vCPUs (Intel Xeon), summing to 12 min.", "Of these, the runs added for the analysis of the shells (methods run: r²SCAN) used 1.8 vCPU-hours.", "Of these, the runs added for the analysis of the Fermi level (methods run: r²SCAN) used 94 vCPU-minutes.", "A calculation may also rest on runs that weren't added for it."]}}